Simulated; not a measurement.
{"formula": "Ni3Pt4Al2", "space_group": "C2/m", "property": "electric field gradients and quadrupole couplings", "method": {"name": "r²SCAN", "program": "our DFT code", "known_error": "These runs use our DFT code's usual PAW data, as the ground state did."}, "notes": ["The gradients are for atoms at rest. Vzz is the tensor's principal value of largest size. A coupling is the size of eQVzz/h, for the isotope's tabulated quadrupole moment Q (Stone, IAEA, INDC(NDS)-0833, 2021). A site's number counts its element's sites in the structure's order.", "Spin–orbit coupling is left out, which can move the gradients at and beside Pt. In our tests it moved some heavy elements' by next to nothing, and Bi's in Bi₂Se₃ by over half.", "The gradients are those of the magnetic state, whose order, uneven filling of the orbitals or slight distortion can give a site a gradient or an asymmetry that the structure's symmetry forbids. Where it makes a site's atoms differ, the largest is given. An NQR line leaves out the hyperfine field of that order, which would split it.", "The remaining notes are on the crystal's structure and ground state.", "r²SCAN can give a metal moments that are too large, or that the real one lacks, and can choose the wrong order."], "caution": "Some of these results are doubtful; see the notes after them.", "structure": {"cell": {"a": 8.071, "b": 3.86, "c": 7.916, "beta": 103.73}, "sites": [["Ni", "2a", 0, 0, 0], ["Ni", "4i", 0.3383, 0, 0.4587], ["Pt", "4i", 0.0095, 0, 0.3325], ["Pt", "4i", 0.336, 0, 0.1114], ["Al", "4i", 0.3269, 0, 0.7739]], "relaxed_in": "r²SCAN", "starting_structure": "a calculated one from the Alexandria database"}, "values": {"sites": {"Ni1": {"Vzz_1e21_V_per_m2": -5.64, "asymmetry": 0.17, "isotope": "61Ni", "quadrupole_coupling_size_MHz": 22.1, "highest_NQR_line_MHz": 11.1}, "Ni2": {"Vzz_1e21_V_per_m2": -3.23, "asymmetry": 0.5, "isotope": "61Ni", "quadrupole_coupling_size_MHz": 12.6, "highest_NQR_line_MHz": 6.58}, "Pt1": {"Vzz_1e21_V_per_m2": 8.99, "asymmetry": 0.84, "Vzz_axis": "at 49° to its shortest bond (to Al)"}, "Pt2": {"Vzz_1e21_V_per_m2": 14.5, "asymmetry": 0.0, "Vzz_axis": "at 48° to its shortest bond (to Ni)"}, "Al": {"Vzz_1e21_V_per_m2": -0.83, "asymmetry": 0.97, "isotope": "27Al", "quadrupole_coupling_size_MHz": 2.96, "highest_NQR_line_MHz": 0.786}}}, "ground_state": {"method": "r²SCAN", "program": "our DFT code", "energy_above_hull_meV_per_atom": 64, "magnetic_order": "ferromagnetic", "kind_of_order_is_decided_in_this_method": false}, "notes_on_the_results": {"notes": ["By Löwdin's projections in our DFT code, Pt1's d orbitals hold 9.05 electrons, and dxy + dx²−y² − (dxz + dyz)/2 − dz² is −0.04, with z along the axis of Vzz; Pt2's d orbitals hold 9.06 electrons, and dxy + dx²−y² − (dxz + dyz)/2 − dz² is −0.07, with z along the axis of Vzz. These counts move charge from anions to cations, so they compare only between sites with like neighbours, and to about 0.03 electron. A positive imbalance makes Vzz more positive, but uneven p orbitals, which aren't counted, often outweigh it.", "The gradient at Pt1 and Pt2 is what is left of large parts that cancel.", "The gradient at Ni1 and Ni2 is less sure than the known error says. In our repeats of gradients over 0.3 × 10²¹ V/m² that passed our other checks, our DFT code's and VASP's sizes differed by over a quarter at 17 of 48 sites of Ni, against 4% of the sites of most other elements.", "At Ni1, Ni2 and Al, a coarser mesh of k-points may change the gradient by up to a quarter, or by 0.04 × 10²¹ V/m² where it is small.", "We haven't compared a gradient at Pt1 and Pt2 with measurement, so the known error doesn't cover it.", "Where the asymmetry is near 1, Vzz's sign and axis say little.", "The remaining notes are on the crystal's structure and ground state.", "The magnetic order is undecided, since the lowest states are too close to rank with confidence."]}, "run_times": {"this_property": ["Our DFT code, r²SCAN single point with electric field gradients (9 atoms, 3,388 k-points, spin-polarised): 2.1 min on 16 vCPUs (Intel Xeon).", "Our DFT code, r²SCAN single point with electric field gradients on a coarser k-mesh as a check (9 atoms, 1,600 k-points, spin-polarised): 2.2 min on 16 vCPUs (Intel Xeon).", "Our DFT code, r²SCAN single point (9 atoms, 768 k-points, spin-polarised): 53 s on 16 vCPUs (AMD EPYC).", "Together these used 83 vCPU-minutes."]}}